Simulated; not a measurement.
{"formula": "Ta6NbW3", "space_group": "P2_1/m", "property": "electric field gradients and quadrupole couplings", "method": {"name": "r²SCAN", "program": "dft", "known_error": "In our tests on 74 crystals, 83 quadrupole couplings of various elements lay typically 10% from the measured ones, and within 25% four times in five, though small ones can be far off."}, "notes": ["Spin–orbit coupling is left out, which can move the gradients at and beside Ta and W. In our tests it moved some heavy elements' by next to nothing, and Bi's in Bi₂Se₃ by over half."], "caution": "Some of these results are doubtful; see the notes after them.", "structure": {"cell": {"a": 8.001, "b": 4.596, "c": 9.751, "beta": 105.34}, "sites": [["Ta", "2e", 0.0483, 0.25, 0.4018], ["Ta", "2e", 0.2419, 0.25, 0.9944], ["Ta", "2e", 0.3524, 0.25, 0.2971], ["Ta", "2e", 0.4443, 0.25, 0.5979], ["Ta", "2e", 0.6611, 0.25, 0.2047], ["Ta", "2e", 0.855, 0.25, 0.7999], ["Nb", "2e", 0.5506, 0.25, 0.8992], ["W", "2e", 0.1481, 0.25, 0.6977], ["W", "2e", 0.7475, 0.25, 0.5023], ["W", "2e", 0.9527, 0.25, 0.1017]], "relaxed_in": "r²SCAN", "starting_structure": "a calculated one from the Alexandria database"}, "values": {"sites": null}, "ground_state": {"method": "r²SCAN", "program": "dft", "energy_above_hull_meV_per_atom": 16, "magnetic_order": "none"}, "notes_on_the_results": {"notes": ["The gradients are for atoms at rest. Vzz is the tensor's principal value of largest size, in 10²¹ V/m², and η its asymmetry. C_Q is the size of eQVzz/h, for ⁹³Nb, which has spin 9/2 and Q = −320 mb (Stone, IAEA, INDC(NDS)-0833, 2021). A site's number counts its element's sites in the structure's order. None is given as a value, since a gradient at Nb didn't settle.", "The gradient at Nb didn't settle, since its Vzz of about +0.39 changes by 0.31 on a coarser mesh of k-points.", "Vzz at other sites: Ta1 +3.56, Ta2 +3.20 (with η = 0.81, so of unsure sign), Ta3 −0.79, Ta4 +7.20, Ta5 +3.77, Ta6 −3.73, W1 +1.35, W2 −0.73, W3 −2.62. Vzz at Ta3, W1 and W2 is unsure, since it changes much with the k-points.", "At another element's site that isn't called unsure, a coarser mesh of k-points may change the gradient by up to a quarter, or by 0.04 × 10²¹ V/m² where it is small."]}, "run_times": {"this_property": ["r²SCAN single point with electric field gradients, 2 runs (20 atoms): 18 s (270 k-points) and 30 s (540 k-points) on 16 vCPUs (AMD EPYC)."]}}